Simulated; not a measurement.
{"step": "Zn(C2H5)2* + IrF6* → Zn(C2H5)2F* + IrF5*", "face": "Ir(111)", "about": "Part of a network of reactions for the thermal atomic layer deposition of Ir on itself. The slab was cut from the crystal at rev-vdW-DF2's lattice (a = 3.859 Å), and is 11.1 Å thick, with its lowest 67% of atoms held. In rev-vdW-DF2's tests of this slab with Cl, CO and an adatom, a finer k-mesh than the energies' moved an energy of adsorption by up to 0.02 eV (1.0%), a wider cell (where the site was the same) by 0.05 eV (2.3%), and more held layers by 0.06 eV (2.9%), where the percentages are of those energies' mean size.", "method": "Plane-wave PAW DFT in our DFT code. rev-vdW-DF2 made the structures and vibrations, from starts that learned potentials proposed, and r²SCAN+rVV10, optB88-vdW and RPBE are single points on those structures. optB88-vdW is close kin to rev-vdW-DF2, so their agreement shows little, and RPBE has no dispersion, so it binds large fragments too weakly. A star marks what is adsorbed. Each fragment is alone in its cell on a clean face, where a film that grows is crowded and rough. Energies are electronic, with no zero-point energy unless they say so. The slab is Ir150, with its lowest 100 atoms held, in a cell of 1.61 nm² by 27.5 Å, with a dipole correction. Its k-mesh is 2×2 shifted for structures and 3×3 shifted for energies, which are extrapolated from a Gaussian smearing of 0.2 eV. Each energy had a search for lower electronic states. rev-vdW-DF2's also tested for a magnet, and the other methods have spin only where it found one. Wavenumbers are with the slab held still, so by the reduced mass the stretch of a bond to one of its atoms is too low, by up to about half where that atom is much the lighter. Reactants and products are each at their lowest found, and apart, from runs that aren't among those timed here. For a metal complex that any cycle doses, a whole silane, H2, O2, O3 and N2O, that is only among the forms in which it lands from the gas. Atoms count as bonded within 1.22 times the sum of their covalent radii plus 0.1 Å, and hollows of different stacking aren't told apart.", "search": "The learned potential PET-MAD began 36 scans and 80 guesses with the bonds half made, and refined the lowest, which it also tried at 24 other places. Another learned potential climbed from 32 copies of the lowest tops. DFT tried 1 of the lowest paths, and a lower one may exist. Moves between sites and conformers are taken to be faster than the step. One calculator jumped between all these structures, which is the likely cause of any warning on its trajectory's energy.", "known_errors": ["Against 15 barriers of small molecules on Ru, Rh, Ir and NiAl, derived from measurements (three are those of functionals that match molecular beams, one of them RPBE), the mean absolute error was 0.41 eV (46% of the mean size) in rev-vdW-DF2, 0.50 (55%) in r²SCAN+rVV10, 0.35 (39%) in optB88-vdW and 0.16 (18%) in RPBE. On average rev-vdW-DF2 put the 7 from the gas 0.56 eV (77%) too low, the 5 splittings on the surface 0.29 eV (31%) too low and the 3 recombinations 0.28 eV (22%) too high. In rev-vdW-DF2, 29 differences between them of over 0.2 eV (0.87 on average) were 58% off, and 86% had the right sign. So rev-vdW-DF2 missed our pass mark (0.2 eV and 25%, with differences under 50% off and 85% right in sign). RPBE met it. Trends between faces are barely tested. No measured case had a halogen, a precursor or a large ligand, or was on Mo or a silicide.", "In all 26 whole reactions that were checked against tabulated enthalpies (of metal halides, carbonyls and RuO₄), all four methods put the way from the gaseous precursor to the film too far uphill, by a mean 1.6 to 1.9 eV a molecule (47% to 57% of the mean size). Their spread doesn't show this error, and how it's shared among the steps is unknown.", "A random 162 steps were searched again on PET-MAD alone, about three times as hard and from another seed. In rev-vdW-DF2 its top was over 0.1 eV lower (about 14% of a typical barrier) in 24, and that much higher in 11. Only 10 of the lower ones were converged saddles that lead to the products, and those were at most 0.5 eV lower.", "As a test of the program alone, VASP made r²SCAN+rVV10 single points on the same structures for 1099 steps of smaller fragments without spin. Its barriers differed from our DFT code's by a mean 0.004 eV (0.6% of their mean size), and by at most 0.03."], "outcome": "On the lowest proposed path DFT couldn't converge this step's saddle, so the barrier is only an estimate, which may be too high or too low. The top is no stationary point: DFT relaxed it with its reacting coordinates held where PET-MAD's path was highest, and with springs on any other bond within the adsorbate that was about to part. Its distances from the slab were held too, as a first relaxation slid away from that point or was otherwise unsound. ", "in_rev-vdW-DF2": {"apart": {"Zn(C2H5)2*": "Zn to 3 Ir; C to 1 Ir (×2)", "IrF6*": "F to 1 Ir (×3)", "IrF5*": "Ir to 2 Ir; F to 1 Ir (×4)"}, "at_the_top": {"bonds_to_the_slab_Å": {"Zn1–Ir(s)": [2.42, 2.43], "C2–Ir(s)": [2.4], "C9–Ir(s)": [2.32], "Ir16–Ir(s)": [2.75], "F17–Ir(s)": [2.04], "F19–Ir(s)": [2.04], "F20–Ir(s)": [2.19]}, "own_bonds_Å": {"Zn1–C2": 2.07, "C2–C5": 1.52, "Zn1–C9": 2.1, "Zn1–H11": 1.88, "C9–H11": 1.15, "C9–C12": 1.52, "Ir16–F17": 2.16, "Ir16–F18": 1.95, "Ir16–F19": 2.12, "Ir16–F20": 2.05, "Ir16–F21": 1.92, "Ir16–F22": 1.89}, "bader_charge_e": -0.94, "bader_charges_e": {"Zn1": 0.83, "C2": -0.29, "C5": 0.01, "C9": -0.26, "C12": 0.03, "Ir16": 1.8, "F17": -0.61, "F18": -0.58, "F19": -0.57, "F20": -0.59, "F21": -0.53, "F22": -0.48}, "work_function_eV": {"clean": 5.75, "with_it": 5.84}, "d_band_centre_of_the_bonded_atoms_when_clean_eV": -2.13, "largest_move_of_a_slab_atom_Å": 0.23}}, "notes": ["Zn(C2H5)2F* has no energy, as it relaxed to Zn(C2H5)F* + C2H5*.", "IrF6* is taken as it lands from the gas, with no full bond from its Ir to the slab. A form with one may be much lower, and may be the one in which it lands on another face.", "Whatever has over nine atoms other than H is in a wider cell than the rest. Each energy is taken against its own cell's clean slab."], "run_times": ["a search for a fragment's poses with the learned potential PET-MAD (165 atoms): 3,845 s on 16 vCPUs (Intel Xeon).", "a search for a step's saddles with the learned potential PET-MAD (172 atoms): 8,480 s on 16 vCPUs (AMD EPYC).", "rev-vdW-DF2 search for a saddle and its ends in our DFT code, with the learned potential PET-MAD choosing the steps (172 atoms): 20,923 s on 16 vCPUs (AMD EPYC).", "rev-vdW-DF2 relaxation of a slab in our DFT code (150 atoms): 177 s on 16 vCPUs (AMD EPYC).", "a run of our DFT code that needed more memory, 2 runs (150 to 172 atoms): 240 to 304 s each on 16 vCPUs (AMD EPYC).", "rev-vdW-DF2 single point on a slab in our DFT code, with a search for lower electronic states, 2 runs (150 to 172 atoms): 639 to 1,608 s each on 32 vCPUs (AMD EPYC, Intel Xeon).", "r²SCAN+rVV10 single point on a slab in our DFT code, with a search for lower electronic states, 2 runs (150 to 172 atoms): 447 to 1,286 s each on 16 vCPUs (AMD EPYC, Intel Xeon).", "optB88-vdW single point on a slab in our DFT code, with a search for lower electronic states, 2 runs (150 to 172 atoms): 182 to 434 s each on 16 vCPUs (AMD EPYC, Intel Xeon).", "RPBE single point on a slab in our DFT code, with a search for lower electronic states, 2 runs (150 to 172 atoms): 120 to 253 s each on 16 vCPUs (AMD EPYC, Intel Xeon).", "rev-vdW-DF2 single point on a slab in our DFT code, with a search for lower electronic states (150 atoms): 62 s on 16 vCPUs (AMD EPYC).", "searches for saddles and their ends with a learned potential, and not DFT (172 atoms): 57 s on one shared H100.", "rev-vdW-DF2 relaxation of a held top in our DFT code, with the learned potential PET-MAD choosing the steps (172 atoms): 296 s on 16 vCPUs (Intel Xeon).", "rev-vdW-DF2 force constants of an adsorbate by finite differences in our DFT code, 4 runs (172 atoms): 1,760 to 3,922 s each on 16 vCPUs (AMD EPYC, Intel Xeon)."]}